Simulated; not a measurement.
{"formula": "TlFeCl5", "space_group": "P-1", "property": "relaxed structure and formation energy", "method": {"name": "r²SCAN+U+rVV10 (U = 2.5 eV on Fe)", "program": "our DFT code", "known_error": "On oxides and halides with a U in our tests, it missed measured formation enthalpies by 0.03 eV per atom and volumes by 2% on average. Its competing phases and elements may have used any of our builds. Put on one zero, their energies agreed within 0.13 meV per atom in nine of ten, but about one magnetic run in fifty ended in another state."}, "notes": ["A learned potential took the relaxation's first steps, and DFT finished it. No distortion of lower symmetry was looked for, except any that an order of spins or orbitals brings, so the crystal may be unstable against one.", "The values with spin–orbit coupling rest on a further run, with no atom moved and the spins started along c. All the others leave it out. In our tests on six compounds, our DFT code and VASP differed by 0.01 eV per atom on average in the coupling's effect on the formation energy.", "The hull is built from a list of measured and predicted phases of these elements, in the same method. Most of those were relaxed by a learned potential and then loosely by DFT, which in a few left the potential's cell as it was.", "The energies of the metals with a U, and of O₂, F₂ and Cl₂, each have a shift that is fitted to measured formation enthalpies.", "A label such as Tl1 counts that element's sites, in the structure's order.", "The formation energy is relative to hcp Tl, Fe's fitted energy and Cl₂'s fitted energy.", "Its gap is called direct or indirect in the zone of the magnetic cell, which is twice as large as the crystal's primitive cell and folds its bands.", "In our tests on five chlorides and bromides, the gap in r²SCAN with a U was up to 1.5 eV too narrow.", "r²SCAN+U+rVV10 can choose the wrong magnetic order, or give one to a crystal that really has none."], "caution": "Some of these results are doubtful; see the notes after them.", "structure": {"cell": {"a": 6.854, "b": 7.319, "c": 9.01, "alpha": 97.57, "beta": 104.03, "gamma": 106.06}, "sites": [["Tl", "1a", 0, 0, 0], ["Tl", "1g", 0, 0.5, 0.5], ["Fe", "2i", 0.5026, 0.1812, 0.7704], ["Cl", "2i", 0.0925, 0.2049, 0.2492], ["Cl", "2i", 0.1397, 0.7233, 0.1546], ["Cl", "2i", 0.382, 0.8856, 0.6303], ["Cl", "2i", 0.4063, 0.2111, 0.9908], ["Cl", "2i", 0.4074, 0.3898, 0.6419]], "relaxed_in": "r²SCAN+U+rVV10 (U = 2.5 eV on Fe)", "before_relaxation": {"source": "a calculated one from the Alexandria database", "space_group": "P-1", "cell": {"a": 7.254, "b": 7.845, "c": 9.969, "alpha": 107, "beta": 108.98, "gamma": 98.45}, "sites": [["Tl", "1a", 0, 0, 0], ["Tl", "1g", 0, 0.5, 0.5], ["Fe", "2i", 0.4491, 0.1579, 0.7776], ["Cl", "2i", 0.1315, 0.2301, 0.2528], ["Cl", "2i", 0.2114, 0.761, 0.115], ["Cl", "2i", 0.3333, 0.8804, 0.6033], ["Cl", "2i", 0.3449, 0.1845, 0.969], ["Cl", "2i", 0.3663, 0.3643, 0.679]]}}, "values": {"formation_energy_eV_per_atom": -0.964, "energy_above_hull_meV_per_atom": 59, "band_gap_eV": 2.09, "gap_is_direct": false, "least_direct_gap_eV": 2.22, "density_g_per_cm3": 3.53, "volume_Å3_per_atom": 29.41, "magnetic_order": "antiferromagnetic", "kind_of_order_is_decided_in_this_method": true, "net_moment_μB_per_formula_unit": 0.0, "formation_energy_with_spin_orbit_eV_per_atom": -0.944, "band_gap_with_spin_orbit_eV": 2.08, "dimensions_of_bonding": 3, "is_polar": false, "nearest_neighbours_Å": {"Fe–Cl": 2.18, "Tl–Cl": 2.36}, "neighbours": {"Tl1": "6 Cl (2 at 2.36, 2 at 2.81 and 2 at 2.85 Å, the nearest two 180° apart)", "Tl2": "6 Cl (2 at 3.12, 2 at 3.14 and 2 at 3.22 Å)", "Fe": "4 Cl (2 at 2.18, 1 at 2.24 and 1 at 2.25 Å) [FeCl₄ tetrahedron, angles 106 to 114°]", "Cl1": "2 Tl at 2.36 and 3.22 Å (152° apart)", "Cl2, Cl3, Cl4 and Cl5": "1 Fe at 2.18 to 2.25 Å and 1 Tl at 2.81 to 3.14 Å (Fe–Cl–Tl 109 to 147°)"}, "lowest_mixture_of_other_formulas": [{"formula": "TlFeCl4", "space_group": "Pnna", "share_of_atoms": 0.429, "formation_energy_eV_per_atom": -1.114, "structure_is_by_analogy": true}, {"formula": "FeCl3", "space_group": "R-3", "share_of_atoms": 0.286, "formation_energy_eV_per_atom": -1.054, "structure_is_from": "the Materials Project"}, {"formula": "TlCl3", "space_group": "C2/m", "share_of_atoms": 0.286, "formation_energy_eV_per_atom": -0.855, "structure_is_from": "the Materials Project"}], "energy_above_that_mixture_meV_per_atom": 59}, "notes_on_the_results": {"notes": ["The crystal's relaxation moved far from the starting structure.", "Through its 6 Cl, each Tl shares corners with 2 Tl (Tl–Cl–Tl 152°) and 4 Fe. Through its 4 Cl, Fe shares corners with 4 Tl.", "Occupations of the d shells' natural orbitals, out of 1 for each spin, with U = 2.5 eV on Fe: Fe, majority 1.00 × 3, 0.99 × 2 and minority 0.25 × 2, 0.23, 0.13, 0.12."]}, "run_times": {"relaxation_and_ground_state": ["The learned potential PET-OMat, first guess at the structure, which DFT may not use (14 atoms): 14 s on 4 vCPUs (AMD EPYC).", "Our DFT code, r²SCAN+U+rVV10 single point, 27 runs: from 10 s (14 atoms, 24 k-points, spin-polarised, light settings) to 47 s (14 atoms, 36 k-points, spin-polarised) on 4 vCPUs, summing to 11 min.", "Our DFT code, r²SCAN+U+rVV10 single point, 6 runs (28 atoms, spin-polarised, light settings): from 8 s (9 k-points) to 18 s (24 k-points) on 16 vCPUs (AMD EPYC), summing to 77 s.", "Our DFT code, r²SCAN+U+rVV10 relaxation, 3 runs (spin-polarised): from 4 s (14 atoms, 120 k-points, 2 steps) to 7 s (14 atoms, 36 k-points, 12 steps) on one H100 GPU, summing to 16 s.", "Our DFT code, r²SCAN+U+rVV10 relaxation (14 atoms, 36 k-points, spin-polarised, 2 steps): 31 s on 4 vCPUs (Intel Xeon Platinum 8488C).", "Our DFT code, r²SCAN+U+rVV10 relaxation (14 atoms, 120 k-points, spin-polarised, 2 steps): 26 s on 16 vCPUs (AMD EPYC).", "Our DFT code, r²SCAN+U+rVV10 single point with band energies, 2 runs (28 atoms, spin-polarised): 4 s (12 k-points, bands at 13 k-points) and 5 s (60 k-points, bands at 62 k-points) on one H100 GPU.", "Our DFT code, r²SCAN+U+rVV10 single point with band energies (28 atoms, 60 k-points, bands at 30 k-points, spin-polarised): 39 s on 16 vCPUs (AMD EPYC).", "Our DFT code, r²SCAN+U+rVV10+SOC single point with band energies (28 atoms, 12 k-points, bands at 13 k-points): 51 s on 16 vCPUs (AMD EPYC).", "Together these used 97 vCPU-minutes and 25 s of an H100."]}}